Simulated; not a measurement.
{"formula": "Li5UO6", "space_group": "C2/m", "property": "magnetic ground state among collinear orders", "method": {"name": "r²SCAN", "program": "dft", "known_error": "On oxides and halides that come out as metals without a U in our tests, it told rightly whether a magnet has a net moment or is an antiferromagnet in 25 of 44, and gave moments to 32 of 38 that have no magnetic order. Its competing phases and elements may have used any of our builds. Put on one zero, their energies agreed within 0.13 meV per atom in nine of ten, but about one magnetic run in fifty ended in another state."}, "notes": ["The moments are spins alone, and a site's is that within a sphere whose radius is about 0.4 of its atom's shortest bond.", "A label such as O1 counts that element's sites, in the structure's order.", "The values with spin–orbit coupling rest on a further run, with no atom moved and the spins started along c. All the others leave it out.", "Without a U, r²SCAN can turn an insulating oxide or halide with moments into a metal.", "r²SCAN can give a metal moments that are too large, or that the real one lacks, and can choose the wrong order."], "caution": "Some of these results are doubtful; see the notes after them.", "values": {"magnetic_order": "ferromagnetic", "kind_of_order_is_decided_in_this_method": false, "net_moment_μB_per_formula_unit": 0.99, "magnetisation_T": 0.1, "site_moments_μB": {"U": 0.05, "O1": 0.15, "O2": 0.15}, "spin_polarisation_at_fermi_level_percent": -85, "with_spin_orbit": {"sizes_of_spin_moments_μB": {"O": 0.06}, "net_spin_moment_μB_per_formula_unit": 0.42}, "without_it_on_the_same_k_points": {"sizes_of_spin_moments_μB": {"O": 0.15}, "net_spin_moment_μB_per_formula_unit": 1.0}, "list_of_orders": [{"order": "parallel spins", "energy_meV_per_magnetic_atom": 0}, {"order": "no moments", "energy_meV_per_magnetic_atom": 4.0}]}, "structure": {"cell": {"a": 5.205, "b": 9.078, "c": 5.137, "beta": 108.88}, "sites": [["Li", "2a", 0, 0, 0], ["Li", "4g", 0, 0.3123, 0], ["Li", "4h", 0, 0.1668, 0.5], ["U", "2d", 0, 0.5, 0.5], ["O", "4i", 0.2562, 0, 0.7346], ["O", "8j", 0.2425, 0.3394, 0.7444]], "relaxed_in": "r²SCAN", "starting_structure": "a calculated one from the Alexandria database"}, "ground_state": {"method": "r²SCAN", "program": "dft", "energy_above_hull_meV_per_atom": 70}, "notes_on_the_results": {"notes": ["By their coarse meshes of k-points, the list's energies can be several meV off.", "The polarisation is averaged over about 0.1 eV, and is negative since it favours the minority spin.", "The magnetic order is undecided, since the lowest states are too close to rank with confidence. One of them has no moments, and the values are for another.", "No state is clearly lower than this one, of those found from 28 collinear starts. The list's distances and energies, per O, are from rougher runs with fewer k-points, on the structure relaxed from parallel spins. With the two compared states relaxed and with the full k-points, the best other state lies 4.0 meV per O higher. One rougher run, whose opposed spins are slight within the atomic spheres, ended 3.2 meV per O above parallel spins, and isn't counted among the other states.", "The ground state's Fermi level lies about 0.4 eV below a gap of about 2.0 eV, with 1 hole between them for every 12 atoms. The majority spin has a gap of 2.40 eV, with the Fermi level within 0.05 eV of its lower edge.", "Spin–orbit coupling takes the ground state's density of states at the Fermi level from 0.42 to 0.55 per eV per atom."]}}